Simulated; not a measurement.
{"formula": "KPaOS2", "space_group": "P4/mmm", "property": "orbital make-up of the electronic states", "method": {"name": "r²SCAN, with Löwdin's projections of the states", "program": "our DFT code", "known_error": "In our tests on 61 crystals, our DFT code and VASP agreed within 0.05 eV on a centre and 1 point on a share nine times in ten, but another choice of orbitals often changes a share by 10 to 60% of itself, and typically moves a centre by 0.1 eV, or by 0.3 for an early metal's d and 0.7 for a metal's p."}, "notes": ["Our DFT code projects the states on free atoms' orbitals, made orthogonal by Löwdin's method, and our own script averages over energy, so counts and shares are approximate.", "A shell's centre is the mean energy of the middle 80% of its filled states, over all its element's atoms, and its marks are the means around their 10% and 90% points. Its count includes its share of the bonds, so a formally empty shell has one too.", "What a shell has below the lowest energy that is counted, as in the 2s bands of N, O and F, is left out, so its count can be short.", "Energies are from the valence-band top, and states are counted down to −12 eV, or −17 for K 3p. A shell may have gaps between its marks, so its centre is a mean and needn't be a level. Weight in a distant band can pull a mark far out, and the centre too.", "In reality the 5f states of Pa are much changed by spin–orbit coupling and by correlation, which are left out, so their figures are only a rough guide.", "The shares of the highest filled and the lowest empty state are means over any states that are degenerate with them. Those within 0.3 eV can differ, since a flatter band nearby can outweigh that state.", "The rest of the states lies in shells that aren't named, such as most elements' outer s, or in no orbital, as between the atoms. Most metals' empty p shells aren't projected on, so their neighbours' counts and shares take in part of that weight.", "The d shell of Pa is wide enough to take in part of the neighbours' states, so its weight in the filled states can be too high.", "The remaining notes are on the crystal's structure and ground state.", "Few compounds of Pa have been made, so a missing competing phase is likelier than usual.", "The gap in r²SCAN is typically 20 to 30% too narrow, by our tests.", "With spin–orbit coupling a gap in r²SCAN is usually too narrow, so it needn't be nearer the real one than the gap without."], "values": {"filled_shells": {"K 3p": {"electrons_per_atom": 6.0, "centre_eV": -12.99, "lower_mark_eV": -13.1, "upper_mark_eV": -12.9}, "Pa 6d": {"electrons_per_atom": 2.3, "centre_eV": -4.19, "lower_mark_eV": -11.3, "upper_mark_eV": -1.5}, "Pa 5f": {"electrons_per_atom": 1.6, "centre_eV": -2.32, "lower_mark_eV": -4.2, "upper_mark_eV": -1.1}, "O 2p": {"electrons_per_atom": 4.5, "centre_eV": -3.92, "lower_mark_eV": -5.1, "upper_mark_eV": -2.3}, "S 3p": {"electrons_per_atom": 4.6, "centre_eV": -1.66, "lower_mark_eV": -3.1, "upper_mark_eV": -0.9}}, "shares_within_0.3_eV_of_the_valence_band_top_percent": {"S 3p": 96, "Pa 5f": 3, "the rest": 1}, "shares_within_0.3_eV_of_the_conduction_band_bottom_percent": {"Pa 5f": 94, "Pa 6d": 3, "S 3p": 1, "the rest": 2}, "shares_of_the_highest_filled_state_percent": {"S 3p": 100}, "shares_of_the_lowest_empty_state_percent": {"Pa 5f": 99, "the rest": 1}}, "structure": {"cell": {"a": 5.352, "c": 4.194}, "sites": [["K", "1a", 0, 0, 0], ["Pa", "1d", 0.5, 0.5, 0.5], ["O", "1c", 0.5, 0.5, 0], ["S", "2e", 0, 0.5, 0.5]], "relaxed_in": "r²SCAN", "starting_structure": "a calculated one from the Alexandria database"}, "ground_state": {"method": "r²SCAN", "program": "our DFT code", "energy_above_hull_meV_per_atom": 0, "magnetic_order": "none"}, "notes_on_the_results": {"notes": ["The highest energy at which K 3p holds most of the states is −12.91 eV, and the next band begins 0.80 eV above that."]}, "run_times": {"this_property": ["Our DFT code, r²SCAN single point with density of states (5 atoms, 150 k-points, 1,573-point k-mesh for the density of states): 20 s on 4 vCPUs (Intel Xeon)."]}}